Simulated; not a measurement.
{"formula": "Tl4Ta2S11", "space_group": "P-1", "property": "relaxed structure and ground state", "method": {"name": "rVV10", "program": "VASP 6.6.1", "in_general": "The crystal is relaxed with density functional theory in VASP, a plane-wave PAW code, using rVV10, a nonlocal van der Waals functional, with spin. DFT starts from a learned potential's guess (PET-MAD or PET-OMat) where that lies near the starting structure, and from the starting structure too where the guess goes far. A few collinear magnetic orders are tried wherever a moment survives, and the relaxation keeps the starting symmetry unless such an order lowers it. All this is at 0 K, for perfectly ordered crystals, without zero-point energy, spin–orbit coupling or a Hubbard U. VASP gives the energies, forces and stresses, and our own optimiser moves the atoms and the cell, with the stress corrected for the finite cutoff.", "caveats": ["Spin–orbit coupling, which is left out, may narrow this gap. In our tests on 202 insulators with thallium, pooled over methods from PBE and r²SCAN to hybrids and G₀W₀, it took 0.15 eV off the gap in the median, and up to 1.0."]}, "structure": {"cell": {"a": 7.771, "b": 8.94, "c": 13.507, "alpha": 72.83, "beta": 88.73, "gamma": 86.41}, "sites": [["Tl", "2i", -0.0033, 0.2827, 0.3839], ["Tl", "2i", 0.2469, 0.5886, 0.9186], ["Tl", "2i", 0.2778, 0.0267, 0.9302], ["Tl", "2i", 0.4314, 0.2395, 0.5197], ["Ta", "2i", 0.1671, 0.8916, 0.3108], ["Ta", "2i", 0.3838, 0.6313, 0.1977], ["S", "2i", 0.033, 0.3176, 0.617], ["S", "2i", 0.0916, 0.9277, 0.7511], ["S", "2i", 0.1019, 0.5578, 0.1535], ["S", "2i", 0.1089, 0.8012, 0.1323], ["S", "2i", 0.1421, 0.1408, 0.1683], ["S", "2i", 0.231, 0.9632, 0.4559], ["S", "2i", 0.2283, 0.5999, 0.3904], ["S", "2i", 0.3821, 0.5156, 0.6854], ["S", "2i", 0.4569, 0.3452, 0.2565], ["S", "2i", 0.4707, 0.8668, 0.2483], ["S", "2i", 0.4798, 0.2968, 0.963]], "relaxed_in": "rVV10", "starting_structure": "a measured one from the Crystallography Open Database", "before_relaxation": {"space_group": "P-1", "cell": {"a": 7.837, "b": 8.902, "c": 13.176, "alpha": 72.69, "beta": 88.74, "gamma": 85.67}, "sites": [["Tl", "2i", 0.0016, 0.2809, 0.382], ["Tl", "2i", 0.249, 0.5836, 0.9148], ["Tl", "2i", 0.2805, 0.0342, 0.9317], ["Tl", "2i", 0.4362, 0.2377, 0.5264], ["Ta", "2i", 0.1626, 0.8912, 0.3095], ["Ta", "2i", 0.3792, 0.6347, 0.1955], ["S", "2i", 0.027, 0.3195, 0.6167], ["S", "2i", 0.0966, 0.9327, 0.7501], ["S", "2i", 0.104, 0.5601, 0.1519], ["S", "2i", 0.107, 0.8018, 0.13], ["S", "2i", 0.1286, 0.1423, 0.1677], ["S", "2i", 0.2274, 0.9607, 0.4554], ["S", "2i", 0.2299, 0.5995, 0.3903], ["S", "2i", 0.3858, 0.5087, 0.6865], ["S", "2i", 0.4588, 0.3504, 0.2578], ["S", "2i", 0.4595, 0.8722, 0.243], ["S", "2i", 0.4888, 0.2976, 0.967]]}}, "values": {"volume_Å3_per_atom": 26.32, "density_g_per_cm3": 5.69, "formation_energy_eV_per_atom": -0.598, "band_gap_eV": 1.37, "least_direct_gap_eV": 1.43, "magnetic_order": "none"}, "measured": ["Measured at an unlisted temperature: a = 7.837 Å, b = 8.902 Å, c = 13.176 Å, α = 72.69°, β = 88.74° and γ = 85.67° (Teske and Bensch, Zeitschrift für anorganische und allgemeine Chemie 627, 385, 2001; COD 1535383). The relaxed volume is 2.2% larger. In the measured cell, the relaxed fractional coordinates put every atom within 0.12 Å of its measured place."], "notes_on_the_results": {"notes": ["Relaxed Tl₄Ta₂S₁₁: space group P-1, 34 atoms in the primitive cell, 26.32 Å³ per atom, 5.69 g/cm³", "Neighbours: Tl1 has 9 S at 3.09 to 3.64 Å [2 more S at 3.86 to 3.93 Å]. Tl2 has 7 S at 3.00 to 3.53 Å [1 more S at 3.73 Å]. Tl3 has 6 S at 3.03 to 3.31 Å [1 more S at 3.76 Å]. Tl4 has 8 S at 3.06 to 3.49 Å [1 more S at 3.79 Å]. Ta1 and Ta2 have 7 S at 2.31 to 2.81 Å [distorted TaS₇ pentagonal bipyramid]. S1, S2, S3 and S8 have 1 S at 2.11 to 2.13 Å, 1 Ta at 2.46 to 2.49 Å (S–S–Ta 64 to 67°) and 3 Tl at 3.09 to 3.56 Å. S4 has 1 S at 2.11 Å, 2 Ta at 2.56 and 2.81 Å and 2 Tl at 3.19 and 3.30 Å. S5 has 1 S at 2.13 Å, 1 Ta at 2.48 Å (S–S–Ta 65°) and 3 Tl (1 at 3.64, 1 at 3.73 and 1 at 3.76 Å). S6 and S11 have 1 Ta at 2.31 to 2.33 Å and 4 Tl at 3.00 to 3.33 Å. S7 has 1 S at 2.11 Å, 2 Ta at 2.53 and 2.79 Å and 3 Tl (2 at 3.48 and 1 at 3.49 Å). S9 has 1 S at 2.13 Å, 1 Ta at 2.48 Å (S–S–Ta 64°) and 2 Tl at 3.22 and 3.40 Å. S10 has 2 Ta at 2.51 and 2.53 Å (87° apart) and 2 Tl at 3.03 and 3.09 Å. The shortest Ta–Ta distance is 3.47 Å, Tl–Tl 3.82 Å and Tl–Ta 3.82 Å.", "Formation energy: −0.598 eV per atom, from hcp Tl (space group P6_3/mmc), bcc Ta (space group Im-3m) and orthorhombic S₈ (space group Fddd).", "Magnetism: no moments survive from a start with parallel spins.", "Band gap (rVV10): 1.37 eV, indirect, from a point near k = (−0.15, 0.2, 0.05) to a point near k = (−0.25, 0.44, 0.54). At their nearest, the two edges' k-points lie 0.27 Å⁻¹ apart. The least direct gap is 1.43 eV, at a point near k = (0.17, −0.21, 0). Spin–orbit coupling, which is left out, may narrow this gap. In our tests on 202 insulators with thallium, pooled over methods from PBE and r²SCAN to hybrids and G₀W₀, it took 0.15 eV off the gap in the median, and up to 1.0. Here k is in the reciprocal axes of the conventional cell."]}, "run_times": {"this_calculation": ["The learned potential PET-MAD, first guess at the structure, which DFT may not use (34 atoms): 15 s on 4 vCPUs (Intel Xeon).", "VASP, rVV10 single point (34 atoms, 8 k-points, spin-polarised, light settings): 9.8 min on 32 vCPUs (Intel Xeon).", "The learned potential PET-OMat, finite-difference Hessian to precondition DFT's relaxation, 2 runs (34 atoms): 16 to 19 s each on 4 vCPUs (Intel Xeon).", "VASP, rVV10 relaxation, 2 runs (34 atoms): 25 min (24 k-points, 3 steps) and 29 min (8 k-points, 8 steps) on 32 vCPUs (Intel Xeon).", "VASP, rVV10 single point with band energies (34 atoms, 18 k-points, bands at 136 k-points): 30 min on 32 vCPUs (AMD EPYC).", "Together these used 50 vCPU-hours."]}}